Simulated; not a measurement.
{"formula": "Cd3TeS2", "space_group": "Fdd2", "property": "point defect", "of": {"defect": "Cd vacancy", "site": ["Cd", "16b", 0.0182, 0.0783, 0.511]}, "method": {"name": "HSE06 supercell at one k-point, with the atoms held where r²SCAN+rVV10 left them after a search in PBEsol, and corrected for its size", "program": "VASP 6.6.1, with our DFT code for the band gap and the permittivities, and pydefect 0.10.1 for the correction", "known_error": "This sort of defect wasn't checked systematically, but donors' levels deeper than 0.1 eV were 0.3 eV from measured ones on average, and anion vacancies' 0.5 eV; it binds localised holes less deeply than our study in r²SCAN, by up to 2 eV in the widest gaps."}, "notes": ["Charges from +4 to −2 were calculated, in a supercell of 72 atoms whose images lie 12.1 Å apart. There, at one mean-value k-point, away from Γ, VASP relaxed 41 defect structures with PBEsol, and then, with r²SCAN+rVV10, the best at each charge that the defect held. A relaxation stops, often at its first step in the second functional, once it is predicted to gain under 4 meV more in the first or 8 meV in the second, and that gain is counted. One that runs out of steps may have up to 50 meV left. The size correction (after Kumagai and Oba) uses a static permittivity of 9.8 to 9.9 by axis. Of three sites it is on the one that is lowest at a charge of −2, by 0.08 and 0.09 eV in PBEsol. Its other charges were started only there, and on another site its levels may differ.", "At a charge of 0 or above, the vacancy's holes can bond the anions around it in many ways. So further starting structures brought those anions together, or moved one towards the empty site. The most promising new structures, if any, were also relaxed in r²SCAN+rVV10, and count where it finds them clearly lower. A still lower one isn't ruled out.", "The remaining notes are on the crystal's structure and ground state.", "Without spin–orbit coupling, a narrow gap in r²SCAN+rVV10 of a compound of Sb, Te, Hg or Tl can be too wide as well as too narrow."], "caution": "Some of these results are doubtful; see the notes after them.", "structure": {"cell": {"a": 8.579, "b": 25.74, "c": 12.114}, "sites": [["Cd", "16b", 0.0005, 0.2406, 0], ["Cd", "16b", 0.0184, 0.4186, 0.5164], ["Cd", "16b", 0.0182, 0.0783, 0.511], ["Te", "16b", 0.0017, 0.3295, 0.1331], ["S", "8a", 0, 0, 0.1355], ["S", "8a", 0, 0, 0.6361], ["S", "16b", 0.0006, 0.164, 0.1334]], "relaxed_in": "r²SCAN+rVV10", "starting_structure": "a calculated one from the Alexandria database"}, "values": {"host_band_gap_eV": 1.67, "stable_charges": [2, 0, -1, -2], "transition_levels": [{"charges": "+2/0", "above_valence_band_eV": 0.41, "below_conduction_band_eV": 1.26}, {"charges": "0/-1", "above_valence_band_eV": 0.94, "below_conduction_band_eV": 0.74}, {"charges": "-1/-2", "above_valence_band_eV": 0.98, "below_conduction_band_eV": 0.69}]}, "ground_state": {"method": "r²SCAN+rVV10", "program": "our DFT code", "energy_above_hull_meV_per_atom": 23, "magnetic_order": "none"}, "notes_on_the_results": {"notes": ["VASP then ran HSE06 on seven of the defect's structures and on the perfect cell, with the atoms held. Those are the states that were stable in r²SCAN or might become so, and the hybrid hasn't tested any other charge. The valence-band top is the perfect cell's highest level, moved by r²SCAN's step from its k-point to the true top, and the gap of 1.7 eV is HSE06's by our DFT code. These values leave out spin–orbit coupling, which narrows the ground state's gap by 0.10 eV.", "As the Fermi level rises through the gap, the defect's charge goes from +2 to 0, then −1, then −2. (+2/0) lies 0.41 eV above the valence-band top and 1.26 eV below the conduction-band bottom. It takes more than one electron at once (negative U), and there the charge +1 lies 0.48 eV higher. (0/−1) lies 0.94 eV above the valence-band top and 0.74 eV below the conduction-band bottom. (−1/−2) lies 0.98 eV above the valence-band top and 0.69 eV below the conduction-band bottom.", "Counting from the valence-band top, the study from r²SCAN+rVV10's energies, in the same gap, has (+2/0) at 0.26 eV; (0/−1) unsettled at 0.65 eV; (−1/−2) at 1.07 eV. That study's energy at a charge of −1 isn't plain r²SCAN's, whose self-interaction tends to spread a carrier. The trapped hole's energy is taken from its orbital, as calculated in the same structure without that carrier.", "At a charge of −2, its 2 nearest S (at first 2.53 Å away) move about 0.15 Å inwards, and its 2 nearest Te (at first 2.79 Å away) move about 0.4 Å inwards. At a charge of −1, with one unpaired electron and 72% of the atoms' spin on two Te, its 2 nearest S (at first 2.53 Å away) move about 0.2 Å inwards, and its 2 nearest Te (at first 2.79 Å away) move about 0.5 Å inwards. At a charge of 0, its 2 nearest S (at first 2.53 Å away) move about 0.2 Å inwards, and its 2 nearest Te (at first 2.79 Å away) move about 0.7 Å inwards, and two Te have formed a bond of 2.81 Å. At a charge of +2, one Te atom nearby moves 3.2 Å, into the empty site, and then has 2 S at 2.66 Å and 1 Te at 2.85 Å.", "With self-interaction taken out, the study in r²SCAN traps a hole 1.07 eV from the valence-band top, at a charge of −1. Methods can differ by half an eV or more on such a carrier, even on one structure.", "At a charge of +2 it has in effect become Te on Cd's site beside a vacancy of Te. No barrier to that change was calculated, so a plain vacancy may persist, with other levels. Only the nearest neighbours are listed, so longer bonds may be left out.", "The charge −1 is stable by only 0.02 eV, which is within this method's error, so it may not be stable at all."]}, "run_times": {"this_property": ["Our DFT code, r²SCAN single point (24 atoms, 15 k-points): 34 s on 4 vCPUs (AMD EPYC).", "Our DFT code, r²SCAN single point (24 atoms, 75 k-points): 25 s on 16 vCPUs (AMD EPYC).", "Our DFT code, r²SCAN single point with band energies (24 atoms, 15 k-points, bands at 33 k-points): 31 s on 16 vCPUs (AMD EPYC).", "Our DFT code, r²SCAN single point with band energies (24 atoms, 15 k-points, bands at 4 k-points): 37 s on 4 vCPUs (AMD EPYC).", "Our DFT code, HSE06 single point (24 atoms, 32 k-points): 5.4 min on 32 vCPUs (AMD EPYC).", "Our DFT code, r²SCAN single point with band energies (24 atoms, 32 k-points, bands at 4 k-points): 42 s on 4 vCPUs (AMD EPYC).", "Our DFT code, r²SCAN DFPT Γ-point phonons, permittivity and Born charges with their ground state (24 atoms, 48 k-points, further k-points of its own for the field's response): 7.0 min on 16 vCPUs (AMD EPYC).", "pydefect, finite-size charge corrections, 51 runs: 2 to 4 s each on 4 vCPUs, summing to 2.0 min.", "Its runs, timed or not, include those on the perfect crystal, and the semilocal search for the defect's structures."]}}